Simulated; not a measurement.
{"formula": "CeAl2", "space_group": "Fd-3m", "property": "the elastic constants, and the bulk, shear and Young's moduli", "method": {"name": "small strains, starting from the crystal as relaxed in PBE+D3", "program": "our DFT code", "run_in": "PBE+D3", "as_run": ["Our DFT code strained the relaxed crystal, in PBE+D3."], "in_general": "The cell is strained slightly along each independent direction, its atoms are relaxed, and the elastic constants are read from the stresses, in the ground state's own method and magnetic order. The moduli are Hill's means for a dense polycrystal at 0 K. They say how a perfect crystal gives at first, and nothing of when it yields or breaks. Our DFT code, VASP or ABINIT gives the forces and stresses, and our own scripts fit the constants to them. Outside our DFT code they also relax the atoms, and they correct VASP's stress for its cutoff."}, "notes": ["Our DFT code strained the relaxed crystal, in PBE+D3."], "values": {"bulk_modulus_in_GPa": 78, "shear_modulus_in_GPa": 52, "Young's_modulus_in_GPa": 128}, "structure": {"origin_choice": 2, "cell": {"a": 7.847}, "sites": [["Ce", "8a", 0.125, 0.125, 0.125], ["Al", "16d", 0.5, 0.5, 0.5]], "relaxed_in": "PBE+D3", "starting_structure": "a measured one from the Crystallography Open Database"}, "notes_on_the_results": {"notes": ["Elastic constants in GPa (atoms relaxed under strains of about 2%): C₁₁ = 170, C₁₂ = 32.3, C₄₄ = 43.3.", "A polycrystal, by Hill's mean: bulk modulus 78.2 GPa, shear modulus 52.2 GPa, Young's modulus 128 GPa, Poisson's ratio 0.23."]}, "run_times": {"this_calculation": ["Our DFT code, PBE+D3 relaxation in a fixed cell for the elastic constants, 3 runs (6 atoms, 12×12×12 k-mesh, spin-polarised): from 12 s (1 step) to 2.2 min (3 steps) on 16 vCPUs (Intel Xeon), summing to 3.8 min."]}}